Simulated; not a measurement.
{"formula": "BaCrO4", "space_group": "Pnma", "property": "the elastic constants, and the bulk, shear and Young's moduli, in a hybrid", "method": {"name": "small strains in a hybrid, starting from the crystal as relaxed in HSEsol", "program": "dft", "run_in": "HSEsol", "as_run": ["The DFT code strained the relaxed crystal in HSEsol. Its stresses are corrected for a coarse k-mesh by runs of r²SCAN."], "by_quantity": ["elastic constant C₁₁, elastic constant C₁₂, elastic constant C₁₃, elastic constant C₃₃, elastic constant C₄₄, elastic constant C₆₆: HSEsol; from a calculation that gave no moduli"], "in_general": "The crystal is strained slightly along each independent direction, in the hybrid that relaxed it and its own magnetic order. Each cell's atoms are relaxed on a coarse k-mesh, and r²SCAN's change of stress on a fine one corrects for that, except in a magnetic or correlated insulator, or where a strain nearly closes r²SCAN's gap. The moduli are Hill's means at 0 K. The DFT code relaxes the crystal and each strained cell's atoms, and gives the stresses. Our own scripts combine them and fit the constants."}, "notes": ["The DFT code strained the relaxed crystal in HSEsol. Its stresses are corrected for a coarse k-mesh by runs of r²SCAN."], "values": {"bulk_modulus_in_GPa": null, "shear_modulus_in_GPa": null, "Young's_modulus_in_GPa": null}, "structure": {"cell": {"a": 8.985, "b": 5.478, "c": 7.254}, "sites": [["Ba", "4c", 0.1834, 0.25, 0.155], ["Cr", "4c", 0.0577, 0.25, 0.6938], ["O", "4c", 0.1808, 0.25, 0.5325], ["O", "4c", 0.3903, 0.25, 0.8844], ["O", "8d", 0.0818, 0.0096, 0.8218]], "relaxed_in": "HSEsol", "starting_structure": "a calculated one from the Materials Project"}, "notes_on_the_results": {"notes": ["Elastic constants in GPa (atoms relaxed under strains of about 1%, x along a and y in the plane of a and b): C₁₁ = 95.6, C₁₂ = 47.6, C₁₃ = 42.7, C₂₂ = 73.6, C₂₃ = 27.1, C₃₃ = 113, C₄₄ = −2.8, C₅₅ = 30.5, C₆₆ = 16.0.", "The crystal is mechanically unstable, and has no moduli: the strain ε₄ lowers its energy."], "on_the_method": {"caveats": ["The crystal is mechanically unstable, and has no moduli: the strain ε₄ lowers its energy."]}}, "run_times": {"this_calculation": ["r²SCAN relaxation in a fixed cell for the elastic constants, 7 runs (24 atoms, 48 k-points): from 29 s (8 steps) to 56 s (7 steps) on 16 vCPUs (AMD EPYC), summing to 4.7 min.", "HSEsol relaxation in a fixed cell for the elastic constants, 6 runs (24 atoms, 12 k-points): from 2.6 min (5 steps) to 8.3 min (8 steps) on 16 vCPUs, summing to 35 min.", "r²SCAN single point for the elastic constants, 12 runs (24 atoms): from 7 s (12 k-points) to 36 s (48 k-points) on 4 vCPUs, summing to 3.9 min.", "Together these used 11 vCPU-hours."]}}